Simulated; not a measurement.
{"series": "Splitting the dimer of HfZ4, in the gas", "what_changes": "the ligand Z", "about": "These values are gathered from the members' own records, and the series may have further members that aren't given here. A pair of members is compared in the methods that have both. The methods disagree on it if two put it in opposite orders, each by more than any stated margin, and it's otherwise too close to tell if one is within that margin. Signs are counted likewise. A percentage is null where the mean size is within the margin. Agreement between methods doesn't show that they're right.", "quantities": [{"quantity": "the reaction's enthalpy at 298 K, in kJ/mol", "methods_and_checks": ["Single points, in Gaussian bases, on PBE0-D3(BJ) structures, with shared vibrational and spin–orbit terms. CCSD(T) is in a triple-zeta basis, with MP2's correction to quadruple zeta. A member may never have been made. The check that follows covers only the members that are marked as within it. On 20 measured enthalpies of splitting dimers (halides of Li, Na, K, Al, Ga, In, Sn and Fe, and Al2Me6), ωB97M-V is off by a mean of 5 kJ/mol (3.1%), and passes the marks that were set beforehand."], "members": [{"member": "HfH4 (Z = H)", "note": "The dimer is bridged by 3 H.", "ωB97M-V": 153.2, "PBE0-D3(BJ)": 171.5, "r²SCAN-D4": 169.2, "ωB97M(2)": 173.3, "CCSD(T)": 163.9}, {"member": "HfMe4 (Z = Me)", "note": "The dimer is bridged by 2 Me.", "ωB97M-V": 40.4, "PBE0-D3(BJ)": 33.5, "r²SCAN-D4": 31.6, "ωB97M(2)": 53.8, "CCSD(T)": 51.2}, {"member": "HfEt4 (Z = Et)", "note": "The dimer is bridged by 2 Et.", "ωB97M-V": 66.2, "PBE0-D3(BJ)": 51.9, "r²SCAN-D4": 47.9, "ωB97M(2)": 80.6}, {"member": "Hf(nPr)4 (Z = nPr, propyl)", "note": "The dimer is bridged by 2 nPr.", "ωB97M-V": 62.5, "PBE0-D3(BJ)": 51.9, "r²SCAN-D4": 45.0, "ωB97M(2)": 78.5}, {"member": "Hf(iPr)4 (Z = iPr, isopropyl)", "note": "The lowest dimer found is a loose pair, with no bonded bridge.", "ωB97M-V": 34.8, "PBE0-D3(BJ)": 31.6, "r²SCAN-D4": 24.3, "ωB97M(2)": 32.5}, {"member": "Hf(vinyl)4 (Z = vinyl, vinyl)", "note": "The dimer is bridged by 3 vinyl.", "ωB97M-V": 64.0, "PBE0-D3(BJ)": 64.1, "r²SCAN-D4": 49.0, "ωB97M(2)": 74.3}, {"member": "HfPh4 (Z = Ph)", "note": "The dimer is bridged by 2 Ph.", "ωB97M-V": 98.3, "PBE0-D3(BJ)": 80.5, "r²SCAN-D4": 69.2, "ωB97M(2)": 117.1}, {"member": "Hf(SiH3)4 (Z = SiH3, silyl)", "note": "The dimer is bridged by 4 SiH3.", "ωB97M-V": 456.9, "PBE0-D3(BJ)": 514.8, "r²SCAN-D4": 476.0, "ωB97M(2)": 532.8, "CCSD(T)": 470.7}, {"member": "HfF4 (Z = F)", "note": "The dimer is bridged by 2 F.", "ωB97M-V": 100.7, "PBE0-D3(BJ)": 85.4, "r²SCAN-D4": 97.3, "ωB97M(2)": 103.6, "CCSD(T)": 105.5}, {"member": "HfCl4 (Z = Cl)", "note": "The dimer is bridged by 2 Cl.", "ωB97M-V": 37.5, "PBE0-D3(BJ)": 33.8, "r²SCAN-D4": 29.0, "ωB97M(2)": 41.8, "CCSD(T)": 37.5}, {"member": "HfBr4 (Z = Br)", "note": "The dimer is bridged by 2 Br.", "ωB97M-V": 28.4, "PBE0-D3(BJ)": 28.0, "r²SCAN-D4": 15.0, "ωB97M(2)": 32.8, "CCSD(T)": 30.5}, {"member": "HfI4 (Z = I)", "note": "The dimer is bridged by 3 I.", "ωB97M-V": 36.2, "PBE0-D3(BJ)": 39.2, "r²SCAN-D4": 2.6, "ωB97M(2)": 40.6, "CCSD(T)": 31.9}, {"member": "Hf(NCO)4 (Z = NCO, isocyanato)", "note": "The dimer is bridged by 2 NCO.", "ωB97M-V": 100.0, "PBE0-D3(BJ)": 87.8, "r²SCAN-D4": 86.6, "ωB97M(2)": 114.4}, {"member": "Hf(NH2)4 (Z = NH2, amido)", "note": "The dimer is bridged by 3 NH2.", "ωB97M-V": 163.8, "PBE0-D3(BJ)": 149.6, "r²SCAN-D4": 149.0, "ωB97M(2)": 176.0, "CCSD(T)": 175.2}, {"member": "Hf(NHMe)4 (Z = NHMe, methylamido)", "note": "The dimer is bridged by 3 NHMe.", "ωB97M-V": 175.8, "PBE0-D3(BJ)": 155.4, "r²SCAN-D4": 151.5, "ωB97M(2)": 185.9}, {"member": "Hf(NMe2)4 (Z = NMe2, dimethylamido)", "note": "The dimer is bridged by 2 NMe2.", "ωB97M-V": 76.5, "PBE0-D3(BJ)": 53.2, "r²SCAN-D4": 50.0, "ωB97M(2)": 80.8}, {"member": "Hf(NEtMe)4 (Z = NEtMe, ethylmethylamido)", "note": "The dimer is bridged by 2 NEtMe.", "ωB97M-V": 65.0, "PBE0-D3(BJ)": 47.6, "r²SCAN-D4": 41.5, "ωB97M(2)": 66.8}, {"member": "Hf(OH)4 (Z = OH, hydroxo)", "note": "The dimer is bridged by 2 OH.", "ωB97M-V": 147.5, "PBE0-D3(BJ)": 136.1, "r²SCAN-D4": 143.5, "ωB97M(2)": 155.4, "CCSD(T)": 154.3}, {"member": "Hf(OMe)4 (Z = OMe, methoxo)", "note": "The dimer is bridged by 2 OMe.", "ωB97M-V": 148.9, "PBE0-D3(BJ)": 132.2, "r²SCAN-D4": 138.8, "ωB97M(2)": 154.3}, {"member": "Hf(OEt)4 (Z = OEt, ethoxo)", "note": "The dimer is bridged by 2 OEt.", "ωB97M-V": 170.9, "PBE0-D3(BJ)": 151.7, "r²SCAN-D4": 153.3, "ωB97M(2)": 172.4}, {"member": "Hf(OiPr)4 (Z = OiPr, isopropoxo)", "note": "The dimer is bridged by 2 OiPr.", "ωB97M-V": 176.0, "PBE0-D3(BJ)": 151.3, "r²SCAN-D4": 151.9, "ωB97M(2)": 174.9}, {"member": "Hf(SH)4 (Z = SH, sulfanyl)", "note": "The dimer is bridged by 3 SH.", "ωB97M-V": 142.3, "PBE0-D3(BJ)": 145.3, "r²SCAN-D4": 120.5, "ωB97M(2)": 151.9, "CCSD(T)": 142.0}, {"member": "Hf(SMe)4 (Z = SMe, methanethiolato)", "note": "The dimer is bridged by 3 SMe.", "ωB97M-V": 178.8, "PBE0-D3(BJ)": 187.5, "r²SCAN-D4": 158.8, "ωB97M(2)": 192.6}], "agreement": {"margin": 4.0, "all methods": {"on_each_member's_sign": {"agree": 22, "disagree": 0, "too_close_to_tell": 1}, "on_each_pair's_order": {"agree": 217, "disagree": 16, "too_close_to_tell": 20}}, "PBE0-D3(BJ) against ωB97M-V": {"on_each_member's_sign": {"agree": 23, "disagree": 0}, "on_each_pair's_order": {"agree": 220, "disagree": 8, "too_close_to_tell": 25}, "mean_difference": -6.12, "mean_absolute_difference_as_percent_of_the_mean_size": 11.8, "mean_absolute_difference_in_changes_between_members_as_percent_of_their_mean_size": 19.6}, "r²SCAN-D4 against ωB97M-V": {"on_each_member's_sign": {"agree": 22, "disagree": 0, "too_close_to_tell": 1}, "on_each_pair's_order": {"agree": 224, "disagree": 6, "too_close_to_tell": 23}, "mean_difference": -14.0, "mean_absolute_difference_as_percent_of_the_mean_size": 14.4, "mean_absolute_difference_in_changes_between_members_as_percent_of_their_mean_size": 15.4}, "ωB97M(2) against ωB97M-V": {"on_each_member's_sign": {"agree": 23, "disagree": 0}, "on_each_pair's_order": {"agree": 225, "disagree": 0, "too_close_to_tell": 28}, "mean_difference": 11.4, "mean_absolute_difference_as_percent_of_the_mean_size": 9.9, "mean_absolute_difference_in_changes_between_members_as_percent_of_their_mean_size": 14.3}, "CCSD(T) against ωB97M-V": {"on_each_member's_sign": {"agree": 10, "disagree": 0}, "on_each_pair's_order": {"agree": 42, "disagree": 0, "too_close_to_tell": 3}, "mean_difference": 5.58, "mean_absolute_difference_as_percent_of_the_mean_size": 5.0, "mean_absolute_difference_in_changes_between_members_as_percent_of_their_mean_size": 5.7}}}]}